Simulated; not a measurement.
{"formula": "K3CeY2Se6", "space_group": "C2/m", "property": "electric field gradients and quadrupole couplings", "method": {"name": "r²SCAN+rVV10", "program": "dft", "known_error": "In our tests on 74 crystals, none a known magnet or with a U, 83 quadrupole couplings lay typically 10% from the measured ones, but small ones can be far off, and in four salts with nearly degenerate d orbitals Fe's Mössbauer splittings were mostly 1.6 to 3 times too large."}, "notes": ["The gradients are for atoms at rest. Vzz is the tensor's principal value of largest size. A coupling is the size of eQVzz/h, for the isotope's tabulated quadrupole moment Q (Stone, IAEA, INDC(NDS)-0833, 2021). A site's number counts its element's sites in the structure's order.", "Spin–orbit coupling is left out, which can move the gradients at and beside Ce. In our tests it moved some heavy elements' by next to nothing, and Bi's in Bi₂Se₃ by over half.", "The gradients are those of the magnetic state, whose order, uneven filling of the orbitals or slight distortion can give a site a gradient or an asymmetry that the structure's symmetry forbids. Where it makes a site's atoms differ, the largest is given. An NQR line leaves out the hyperfine field of that order, which would split it.", "The remaining notes are on the crystal's structure and ground state.", "r²SCAN leaves the 4f electron of trivalent Ce at the Fermi level, which can make an insulator a metal. A partly filled 4f shell has several states in r²SCAN, and a calculation can end in one that is up to 0.1 eV per atom above the lowest.", "r²SCAN+rVV10 can choose the wrong magnetic order, or give one to a crystal that really has none."], "caution": "The crystal's structure or ground state is in some doubt; see the notes after the results.", "values": {"sites": {"K1": {"Vzz_1e21_V_per_m2": -1.4, "asymmetry": 0.07, "Vzz_axis": "at 34° to its shortest bond (to Se)", "isotope": "39K", "quadrupole_coupling_size_MHz": 2.04, "highest_NQR_line_MHz": 1.02}, "K2": {"Vzz_1e21_V_per_m2": -1.32, "asymmetry": 0.11, "Vzz_axis": "at 45° to its shortest bond (to Se)", "isotope": "39K", "quadrupole_coupling_size_MHz": 1.92, "highest_NQR_line_MHz": 0.961}, "Ce": {"Vzz_1e21_V_per_m2": null}, "Y": {"Vzz_1e21_V_per_m2": 1.12, "asymmetry": 0.01}, "Se1": {"Vzz_1e21_V_per_m2": -2.21, "asymmetry": 0.23}, "Se2": {"Vzz_1e21_V_per_m2": -2.18, "asymmetry": 0.23}}}, "structure": {"cell": {"a": 7.346, "b": 12.726, "c": 7.938, "beta": 107.99}, "sites": [["K", "2a", 0, 0, 0], ["K", "4g", 0, 0.3353, 0], ["Ce", "2d", 0, 0.5, 0.5], ["Y", "4h", 0, 0.1669, 0.5], ["Se", "4i", 0.2273, 0, 0.7095], ["Se", "8j", 0.2413, 0.3288, 0.7099]], "relaxed_in": "r²SCAN+rVV10", "starting_structure": "a calculated one from the Alexandria database"}, "ground_state": {"method": "r²SCAN+rVV10", "program": "dft", "energy_above_hull_meV_per_atom": 4, "magnetic_order": "ferromagnetic", "kind_of_order_is_decided_in_this_method": false}, "notes_on_the_results": {"notes": ["In 10²¹ V/m², Vzz comes out as +3.55 (asymmetry 0.00) at Ce. That isn't given as a value, since the f shell may be partly filled, and this calculation can't be relied on for which of its orbitals are filled.", "The remaining notes are on the crystal's structure and ground state.", "The magnetic order is undecided, since the lowest states are too close to rank with confidence. The spins lie 7.3 Å or more apart and hardly couple, so they would be paramagnetic at all but the lowest temperatures.", "Beside the open 4f shell of trivalent Ce, the gap in r²SCAN+rVV10 usually opens at the 4f levels, and one of this size was typically a third of HSE06's in our tests."]}, "run_times": {"this_property": ["r²SCAN+rVV10 single point with electric field gradients (12 atoms, 120 k-points, spin-polarised): 39 s on 16 vCPUs (AMD EPYC)."]}}